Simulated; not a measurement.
{"formula": "Ru2Zn3Sn2", "space_group": "Pnma", "property": "Mössbauer parameters", "of": {"nucleus": "119Sn"}, "method": {"name": "r²SCAN", "program": "dft", "known_error": "In our tests its isomer shifts missed 27 measured ones by 0.12 mm/s on average, and its splittings were typically a quarter off, and too large for tin(II)."}, "notes": ["The parameters are for atoms at rest. Velocities are for the γ ray of 23.87 keV. The splitting has the sign of eQVzz, for the excited level's tabulated quadrupole moment Q of −132 mb (Stone, IAEA, INDC(NDS)-0833, 2021). A site's number counts its element's sites in the structure's order.", "The isomer shift is against CaSnO₃ or SnO₂, from the density at the nucleus by a straight line that is fitted to the measured shifts of 27 sites. How well it ranks similar crystals hasn't been tested.", "Spin–orbit coupling is left out, which can move the gradients at and beside Sn. In our tests it moved some heavy elements' by next to nothing, and Bi's in Bi₂Se₃ by over half."], "structure": {"cell": {"a": 8.217, "b": 4.14, "c": 13.746}, "sites": [["Ru", "4c", 0.0416, 0.25, 0.1446], ["Ru", "4c", 0.1497, 0.25, 0.3693], ["Zn", "4c", 0.1576, 0.25, 0.8681], ["Zn", "4c", 0.4118, 0.25, 0.7576], ["Zn", "4c", 0.4634, 0.25, 0.9604], ["Sn", "4c", 0.3451, 0.25, 0.1963], ["Sn", "4c", 0.3539, 0.25, 0.5226]], "relaxed_in": "r²SCAN", "starting_structure": "a measured one from the Crystallography Open Database"}, "values": {"sites": {"Sn1": {"isomer_shift_mm_per_s": 1.79, "quadrupole_splitting_mm_per_s": -2.89, "Vzz_1e21_V_per_m2": 32.2, "asymmetry": 0.73, "Vzz_axis": "along b"}, "Sn2": {"isomer_shift_mm_per_s": 1.71, "quadrupole_splitting_mm_per_s": 1.18, "Vzz_1e21_V_per_m2": -14.1, "asymmetry": 0.25, "Vzz_axis": "at 19° to its shortest bond (to Ru)"}}, "mean_isomer_shift_mm_per_s": 1.75}, "ground_state": {"method": "r²SCAN", "program": "dft", "energy_above_hull_meV_per_atom": 0, "magnetic_order": "none"}, "notes_on_the_results": {"notes": ["By Löwdin's projections, Sn1's valence shell holds 1.49 s and 3.00 p electrons, of which the p orbital along the axis of Vzz holds 0.85 electrons, and the two across it 1.08 each on average; Sn2's valence shell holds 1.46 s and 2.93 p electrons, of which the p orbital along the axis of Vzz holds 1.10 electrons, and the two across it 0.91 each on average. These counts move charge from anions to cations, so they compare only between sites with like neighbours, and to about 0.03 electron. In our tests such counts followed large changes of a gradient, but not always those of about 10%. In a few test crystals an s electron was worth about +3.6 mm/s of shift, and a p electron −0.4."]}, "run_times": {"this_property": ["r²SCAN single point with electric field gradients, 2 runs (28 atoms): 33 s (210 k-points) and 33 s (150 k-points) on 16 vCPUs (AMD EPYC).", "r²SCAN single point (28 atoms, 180 k-points): 53 s on 16 vCPUs (AMD EPYC).", "Together these used 32 vCPU-minutes."]}}